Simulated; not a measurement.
{"series": "Films of Ta-terminated rock-salt TaN(111) between two crystals of Ru(0001)", "what_changes": "the film's thickness", "about": "These values are gathered from the members' own records, and the series may have further members that aren't given here. A pair of members is compared in the methods that have both. The methods disagree on it if two put it in opposite orders, each by more than any stated margin, and it's otherwise too close to tell if one is within that margin. Signs are counted likewise. A percentage is null where the mean size is within the margin. Agreement between methods doesn't show that they're right.", "quantities": [{"quantity": "the specific resistance at 300 K, in fΩ m²", "methods_and_checks": ["Landauer transmission at zero bias between perfect leads, by plane-wave DFT, with every method on one structure. The value is 1/G − (1/G₁ + 1/G₂)/2, where G₁ and G₂ are the ballistic conductances of the two leads alone. This method missed its lab check. On sharp joins of 27 pairs of elemental metals, the main method differed from the resistances measured in cold, mostly sputtered multilayers by a factor of 1.8 on average, with 16 too high, and several off by over threefold. A magnet counted by a quarter of the sum of its two spins' resistances. Without the 4 pairs that mix most in those samples the mean factor was 1.6. Where two pairs' measurements differ by over 75%, it ordered them rightly 83% of the time. Through a layer of h-BN it was many orders of magnitude under the one measurement, whose transferred sheet may not have been in clean contact. We found no usable measurement for a conducting liner, a residue or a compound's join."], "members": [{"member": "3 atomic planes of Ta-terminated rock-salt TaN(111)", "note": "4:3:4 cells of Ru:TaN:Ru, with their closest rows of metal atoms 30° apart and strains of up to 0.3%. These values are for the TaN's ideal Ta face. The lowest form that we found with N moved out from beneath such a face (1 N at the lower face, where each plane has 3 sites) is 0.80 J/m² higher in r²SCAN (13% of that interface's work). So small a repeat can't show whether a smaller share would gain.", "r²SCAN": 0.914, "PBEsol": 0.889, "LAK": 0.946}, {"member": "7 atomic planes of Ta-terminated rock-salt TaN(111)", "note": "4:3:4 cells of Ru:TaN:Ru, with their closest rows of metal atoms 30° apart and strains of up to 0.3%. These values are for the TaN's ideal Ta face. The lowest form that we found with N moved out from beneath such a face (1 N at the lower face, where each plane has 3 sites) is 0.23 J/m² higher in r²SCAN (4% of that interface's work). So small a repeat can't show whether a smaller share would gain.", "r²SCAN": 1.17, "PBEsol": 1.12, "LAK": 1.2}, {"member": "11 atomic planes of Ta-terminated rock-salt TaN(111)", "note": "4:3:4 cells of Ru:TaN:Ru, with their closest rows of metal atoms 30° apart and strains of up to 0.3%. These values are for the TaN's ideal Ta face. The lowest form that we found with N moved out from beneath such a face (1 N at the lower face, where each plane has 3 sites) is 0.32 J/m² higher in r²SCAN (5% of that interface's work). So small a repeat can't show whether a smaller share would gain.", "r²SCAN": 1.67, "PBEsol": 1.57, "LAK": 1.74}, {"member": "15 atomic planes of Ta-terminated rock-salt TaN(111)", "note": "4:3:4 cells of Ru:TaN:Ru, with their closest rows of metal atoms 30° apart and strains of up to 0.3%. These values are for the TaN's ideal Ta face. The lowest form that we found with N moved out from beneath such a face (1 N at the upper face, where each plane has 3 sites) is 0.25 J/m² higher in r²SCAN (4% of that interface's work). So small a repeat can't show whether a smaller share would gain.", "r²SCAN": 2.16, "PBEsol": 2.0, "LAK": 2.26}], "agreement": {"margin": 0.02, "all methods": {"on_each_member's_sign": {"agree": 4, "disagree": 0}, "on_each_pair's_order": {"agree": 6, "disagree": 0}}, "PBEsol against r²SCAN": {"on_each_member's_sign": {"agree": 4, "disagree": 0}, "on_each_pair's_order": {"agree": 6, "disagree": 0}, "mean_difference": -0.0837, "mean_absolute_difference_as_percent_of_the_mean_size": 5.7, "mean_absolute_difference_in_changes_between_members_as_percent_of_their_mean_size": 10.7}, "LAK against r²SCAN": {"on_each_member's_sign": {"agree": 4, "disagree": 0}, "on_each_pair's_order": {"agree": 6, "disagree": 0}, "mean_difference": 0.058, "mean_absolute_difference_as_percent_of_the_mean_size": 3.9, "mean_absolute_difference_in_changes_between_members_as_percent_of_their_mean_size": 5.9}}}, {"quantity": "the work of adhesion (the least, where several interfaces were parted), in J/m²", "methods_and_checks": ["Plane-wave DFT, at 0 K, with the other methods as single points. Works of adhesion missed our lab check, on 12 similar pairs, nearly all with Cu. Clean cells at 0 K differed from the measurements, most of which were made hot, by 99% of their size on average (10 too high)."], "members": [{"member": "3 atomic planes of Ta-terminated rock-salt TaN(111)", "note": "4:3:4 cells of Ru:TaN:Ru, with their closest rows of metal atoms 30° apart and strains of up to 0.3%. These values are for the TaN's ideal Ta face. The lowest form that we found with N moved out from beneath such a face (1 N at the lower face, where each plane has 3 sites) is 0.80 J/m² higher in r²SCAN (13% of that interface's work). So small a repeat can't show whether a smaller share would gain.", "r²SCAN": 5.99, "PBEsol": 6.11, "RPBE": 5.17}, {"member": "7 atomic planes of Ta-terminated rock-salt TaN(111)", "note": "4:3:4 cells of Ru:TaN:Ru, with their closest rows of metal atoms 30° apart and strains of up to 0.3%. These values are for the TaN's ideal Ta face. The lowest form that we found with N moved out from beneath such a face (1 N at the lower face, where each plane has 3 sites) is 0.23 J/m² higher in r²SCAN (4% of that interface's work). So small a repeat can't show whether a smaller share would gain.", "r²SCAN": 5.86, "PBEsol": 6.07, "RPBE": 5.08}, {"member": "11 atomic planes of Ta-terminated rock-salt TaN(111)", "note": "4:3:4 cells of Ru:TaN:Ru, with their closest rows of metal atoms 30° apart and strains of up to 0.3%. These values are for the TaN's ideal Ta face. The lowest form that we found with N moved out from beneath such a face (1 N at the lower face, where each plane has 3 sites) is 0.32 J/m² higher in r²SCAN (5% of that interface's work). So small a repeat can't show whether a smaller share would gain.", "r²SCAN": 5.86, "PBEsol": 6.06, "RPBE": 5.07}, {"member": "15 atomic planes of Ta-terminated rock-salt TaN(111)", "note": "4:3:4 cells of Ru:TaN:Ru, with their closest rows of metal atoms 30° apart and strains of up to 0.3%. These values are for the TaN's ideal Ta face. The lowest form that we found with N moved out from beneath such a face (1 N at the upper face, where each plane has 3 sites) is 0.25 J/m² higher in r²SCAN (4% of that interface's work). So small a repeat can't show whether a smaller share would gain.", "r²SCAN": 5.84, "PBEsol": 6.05, "RPBE": 5.06}], "agreement": {"margin": 0.05, "all methods": {"on_each_member's_sign": {"agree": 4, "disagree": 0}, "on_each_pair's_order": {"agree": 1, "disagree": 0, "too_close_to_tell": 5}}, "PBEsol against r²SCAN": {"on_each_member's_sign": {"agree": 4, "disagree": 0}, "on_each_pair's_order": {"agree": 1, "disagree": 0, "too_close_to_tell": 5}, "mean_difference": 0.185, "mean_absolute_difference_as_percent_of_the_mean_size": 3.1, "mean_absolute_difference_in_changes_between_members_as_percent_of_their_mean_size": 62.2}, "RPBE against r²SCAN": {"on_each_member's_sign": {"agree": 4, "disagree": 0}, "on_each_pair's_order": {"agree": 3, "disagree": 0, "too_close_to_tell": 3}, "mean_difference": -0.793, "mean_absolute_difference_as_percent_of_the_mean_size": 13.5, "mean_absolute_difference_in_changes_between_members_as_percent_of_their_mean_size": 28.9}}}]}